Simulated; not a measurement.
{"formula": "ScHfAg", "space_group": "C2/m", "property": "plasma frequency and Fermi velocity", "method": {"name": "r²SCAN", "program": "The DFT code and BoltzTraP2 26.3.1", "known_error": "In our tests on 28 metals, its plasma frequencies missed the measured ones by 13% in the median and were mostly too high, most of all in the magnets Fe and FeSn, at 1.7 and 2.6 times the measured."}, "notes": ["BoltzTraP2 interpolated the bands from 1171 irreducible k-points. The sums over the Fermi surface are at 300 K, without spin–orbit coupling. The plasma frequency is Drude's, unscreened. All electrons are taken to have one mean free path λ, which isn't calculated. Correlations that make electrons heavier are left out."], "structure": {"cell": {"a": 10.159, "b": 3.183, "c": 8.451, "beta": 114.08}, "sites": [["Sc", "4i", 0.0022, 0, 0.2158], ["Hf", "4i", 0.3451, 0, 0.4371], ["Ag", "4i", 0.3145, 0, 0.9025]], "relaxed_in": "r²SCAN", "starting_structure": "a calculated one from the Alexandria database"}, "values": {"plasma_frequency_eV": 2.6, "rms_fermi_velocity_1e5_m_per_s": 2.69, "resistivity_times_mean_free_path_1e-16_ohm_m2": 21.6, "lowest_plasma_frequency_eV": 2.28, "highest_plasma_frequency_eV": 2.78, "resistivity_times_mean_free_path_along_best_axis_1e-16_ohm_m2": 19.0, "resistivity_times_mean_free_path_along_worst_axis_1e-16_ohm_m2": 26.5}, "ground_state": {"method": "r²SCAN", "program": "dft", "energy_above_hull_meV_per_atom": 74, "magnetic_order": "none"}, "notes_on_the_results": {"notes": ["The plasma frequency is 2.78 eV along b, 2.72 at 13° from [10−1] and 2.28 at 2° from [101], with a root mean square of 2.60. On their own k-mesh, these sums have 0.75 states per eV and atom at the Fermi level.", "The resistivity times λ is 19.0 × 10⁻¹⁶ Ω m² along b, 20.5 at 12° from [10−1] and 26.5 along [101], with a harmonic mean of 21.6."]}, "run_times": {"this_property": ["r²SCAN single point with band energies, 5 runs (6 atoms, 384 k-points): from 9 s (bands at 184 k-points) to 29 s (bands at 1,171 k-points) on 16 vCPUs (Intel Xeon), summing to 78 s.", "BoltzTraP2, band interpolation and Boltzmann transport, 3 runs (6 atoms, 5 bands): from 3 s (184 irreducible k-points) to 5 s (1,171 irreducible k-points) on 4 vCPUs (AMD EPYC), summing to 11 s.", "Together these used 22 vCPU-minutes."]}}